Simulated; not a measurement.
{"step": "NbCp2* + H* → Nb(Cp)* + CpH*", "abbreviations": {"CpH": "cyclopentadiene, C5H6", "Cp": "cyclopentadienyl, C5H5"}, "face": "NbSi₂(10-12)", "about": "Part of a network of reactions for the thermal atomic layer deposition of NbSi2 on itself. The slab was cut from the crystal at rev-vdW-DF2's lattice (a = 4.810, c = 6.607 Å), and is 7.6 Å thick, with its lowest 52% of atoms held and Si outermost. In rev-vdW-DF2 it had the lowest surface energy, by only 1 to 3%, of 24 endings of 6 low-index faces that aren't polar, each in its smallest cell, at chemical potentials midway between those of the film's equilibria with its two neighbouring solids. In rev-vdW-DF2's tests of this slab with Cl, CO and an adatom, a finer k-mesh than the energies' moved an energy of adsorption by up to 0.006 eV (0.5%), a wider cell (where the site was the same) by 0.01 eV (1.0%), and more held layers by 0.03 eV (2.5%), where the percentages are of those energies' mean size.", "method": "Plane-wave PAW DFT in our DFT code. rev-vdW-DF2 made the structures and vibrations, from starts that learned potentials proposed, and r²SCAN+rVV10, optB88-vdW and RPBE are single points on those structures. optB88-vdW is close kin to rev-vdW-DF2, so their agreement shows little, and RPBE has no dispersion, so it binds large fragments too weakly. A star marks what is adsorbed. Each fragment is alone in its cell on a clean face, where a film that grows is crowded and rough. Energies are electronic, with no zero-point energy unless they say so. The slab is Nb36Si80, with its lowest 60 atoms held, in a cell of 2.05 nm² by 25 Å, with a dipole correction. Its k-mesh is 2×2 shifted for structures and 2×2 shifted for energies, which are extrapolated from a Gaussian smearing of 0.2 eV. Each energy had a search for lower electronic states. rev-vdW-DF2's also tested for a magnet, and the other methods have spin only where it found one. Wavenumbers are with the slab held still, so by the reduced mass the stretch of a bond to one of its atoms is too low, by up to about half where that atom is much the lighter. Reactants and products are each at their lowest found, and apart, from runs that aren't among those timed here. Atoms count as bonded within 1.22 times the sum of their covalent radii plus 0.1 Å, and hollows of different stacking aren't told apart.", "search": "The learned potential PET-MAD began 64 scans, and refined the lowest. Another learned potential climbed from 32 copies of the lowest tops. A second search began from a low pose of NbCp2* that DFT had relaxed. DFT tried 3 of the lowest paths, and a lower one may exist. Moves between sites and conformers are taken to be faster than the step. One calculator jumped between all these structures, which is the likely cause of any warning on its trajectory's energy.", "known_errors": ["Against 15 barriers of small molecules on Ru, Rh, Ir and NiAl, derived from measurements (three are those of functionals that match molecular beams, one of them RPBE), the mean absolute error was 0.41 eV (46% of the mean size) in rev-vdW-DF2, 0.50 (55%) in r²SCAN+rVV10, 0.35 (39%) in optB88-vdW and 0.16 (18%) in RPBE. On average rev-vdW-DF2 put the 7 from the gas 0.56 eV (77%) too low, the 5 splittings on the surface 0.29 eV (31%) too low and the 3 recombinations 0.28 eV (22%) too high. In rev-vdW-DF2, 29 differences between them of over 0.2 eV (0.87 on average) were 58% off, and 86% had the right sign. So rev-vdW-DF2 missed our pass mark (0.2 eV and 25%, with differences under 50% off and 85% right in sign). RPBE met it. Trends between faces are barely tested. No measured case had a halogen, a precursor or a large ligand, or was on Mo or a silicide.", "In all 26 whole reactions that were checked against tabulated enthalpies (of metal halides, carbonyls and RuO₄), all four methods put the way from the gaseous precursor to the film too far uphill, by a mean 1.6 to 1.9 eV a molecule (47% to 57% of the mean size). Their spread doesn't show this error, and how it's shared among the steps is unknown.", "A random 162 steps were searched again on PET-MAD alone, about three times as hard and from another seed. In rev-vdW-DF2 its top was over 0.1 eV lower (about 14% of a typical barrier) in 24, and that much higher in 11. Only 10 of the lower ones were converged saddles that lead to the products, and those were at most 0.5 eV lower.", "As a test of the program alone, VASP made r²SCAN+rVV10 single points on the same structures for 1099 steps of smaller fragments without spin. Its barriers differed from our DFT code's by a mean 0.004 eV (0.6% of their mean size), and by at most 0.03."], "outcome": "On the lowest proposed path DFT couldn't converge this step's saddle, so the barrier is only an estimate, which may be too high or too low. The top is no stationary point: DFT relaxed it with its reacting coordinates held where PET-MAD's path was highest, and with springs on any other bond within the adsorbate that was about to part. Its distances from the slab were held too, as a first relaxation slid away from that point or was otherwise unsound. ", "reaction_energy_eV": {"rev-vdW-DF2": -1.17, "r²SCAN+rVV10": -1.15, "optB88-vdW": -1.16, "RPBE": -1.44, "range": "0.29 eV, 24% of their mean size (0.02 eV without RPBE)", "signs": "agree"}, "in_rev-vdW-DF2": {"apart": {"NbCp2*": "Nb to 2 Nb and 4 Si; C to 1 Si; C to 1 Nb and 1 Si; C to 1 Nb", "H*": "H to 1 Nb and 1 Si", "Nb(Cp)*": "Nb to 2 Nb and 5 Si", "CpH*": "C to 1 Nb (×2); C to 1 Si (×2)"}, "at_the_top": {"bonds_to_the_slab_Å": {"Nb1–Si(s)": [2.49, 2.55, 2.62, 2.76, 2.87], "Nb1–Nb(s)": [2.78, 3.36], "C6–Nb(s)": [2.73], "C8–Si(s)": [2.02], "C12–Si(s)": [2.13]}, "own_bonds_Å": {"Nb1–C2": 2.43, "Nb1–C4": 2.37, "C2–C4": 1.42, "Nb1–C6": 2.27, "C4–C6": 1.44, "Nb1–C8": 2.4, "C6–C8": 1.5, "Nb1–C10": 2.39, "C2–C10": 1.43, "C12–C14": 1.41, "C14–C16": 1.43, "C16–C18": 1.37, "C12–C20": 1.53, "C18–C20": 1.49}, "bader_charge_e": -0.09, "bader_charges_e": {"Nb1": 0.92, "C2": -0.12, "C4": -0.13, "C6": -0.27, "C8": -0.53, "C10": -0.15, "C12": -0.36, "C14": -0.04, "C16": -0.03, "C18": -0.04, "C20": 0.01}, "work_function_eV": {"clean": 4.98, "with_it": 4.01}, "d_band_centre_of_the_bonded_atoms_when_clean_eV": 0.64, "largest_move_of_a_slab_atom_Å": 0.3, "wavenumbers_cm-1": "23i 52 58 85 109 121 124 140 163 172 179 198 315 336 341 364 514 551 576 669 705 739 749 764 767 785 802 808 840 841 847 870 895 923 927 949 979 1011 1025 1035 1049 1061 1082 1085 1173 1217 1226 1251 1309 1316 1355 1362 1373 1374 1490 2883 2890 2923 2943 2988 3098 3113 3129 3130 3144 3183"}}, "notes": ["Whatever has over nine atoms other than H is in a wider cell than the rest. Each energy is taken against its own cell's clean slab."], "doubts": ["Some of these results are doubtful; see the notes after them."], "notes_on_the_results": {"doubts": ["NbCp2* has a ring that lies on the slab, and holds its Nb by only one carbon, so it's well on the way to splitting."]}, "run_times": ["a search for a fragment's poses with the learned potential PET-MAD (137 atoms): 1,176 s on 16 vCPUs (AMD EPYC).", "a search for a step's saddles with the learned potential PET-MAD, 2 runs (138 atoms): 5,688 to 11,171 s each on 16 vCPUs (Intel Xeon).", "rev-vdW-DF2 search for a saddle and its ends in our DFT code, with the learned potential PET-MAD choosing the steps, 3 runs (138 atoms): 2,600 to 10,010 s each on 16 vCPUs (AMD EPYC, Intel Xeon).", "rev-vdW-DF2 relaxation of a slab in our DFT code (116 atoms): 73 s on 16 vCPUs (AMD EPYC).", "rev-vdW-DF2 single point on a slab in our DFT code, with a search for lower electronic states, 3 runs (116 to 138 atoms): 48 to 543 s each on 16 vCPUs (AMD EPYC, Intel Xeon).", "r²SCAN+rVV10 single point on a slab in our DFT code, with a search for lower electronic states, 2 runs (116 to 138 atoms): 156 to 263 s each on 16 vCPUs (AMD EPYC, Intel Xeon).", "optB88-vdW single point on a slab in our DFT code, with a search for lower electronic states, 2 runs (116 to 138 atoms): 54 to 132 s each on 16 vCPUs (AMD EPYC, Intel Xeon).", "RPBE single point on a slab in our DFT code, with a search for lower electronic states, 2 runs (116 to 138 atoms): 42 to 126 s each on 16 vCPUs (AMD EPYC, Intel Xeon).", "searches for saddles and their ends with a learned potential, and not DFT (138 atoms): 36 s on one shared H100.", "rev-vdW-DF2 relaxation of a held top in our DFT code, with the learned potential PET-MAD choosing the steps, 2 runs (138 atoms): 178 to 520 s each on 16 vCPUs (AMD EPYC).", "rev-vdW-DF2 force constants of an adsorbate by finite differences in our DFT code, 4 runs (138 atoms): 752 to 3,982 s each on 16 vCPUs (AMD EPYC, Intel Xeon)."]}